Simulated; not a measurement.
{"property": "hyperfine couplings of a paramagnetic defect, as ESR and ENDOR would see them", "host": "hexagonal La₂O₃", "formula": "La2O3", "defect": "N on a site of O next to Zr on a site of La", "symbol": "N_O–Zr_La", "charge": 1, "spin_S": "1/2", "lies_on": "site 1 of O's 2 kinds (6 La at a mean 2.73 Å in the crystal)", "method": "Every coupling is calculated by DFT, and not measured, in the plane-wave PAW program VASP 6.6.1 (a patched build), with the tensors as in Szász, Hornos, Marsman and Gali (Phys. Rev. B 88, 075202). Each is under its method's name: the screened hybrid HSE06; DD-PBE0, an unscreened hybrid with a share of 1/ε∞ = 0.225 of exact exchange (with ε∞ from r²SCAN in our DFT code); the meta-GGA r²SCAN; or the GGA PBEsol. With less exact exchange a trapped carrier tends to spread further. The cell has 120 sites, on r²SCAN's lattice from our DFT code, with the Γ point alone, a cutoff of 400 eV and the PAW files La_GW, N, O and Zr_sv_GW. The starting structure and the spin came from an earlier search over sites, shapes and spins, in r²SCAN and HSE06 in our DFT code. HSE06 relaxed it at that spin, aiming at forces under 0.05 eV/Å. Each method was then made self-consistent at that one structure and spin, from HSE06's orbitals. The contact term includes VASP's perturbative term for the core's polarisation at N and O, which VASP finds with a GGA's potential in every method. It leaves out the frozen core's polarisation at La and Zr. No quadrupole coupling is given for La, as the field gradient there depends too much on the PAW file or on spin–orbit coupling. The calculation is scalar-relativistic, with no spin–orbit coupling, and so has no g shift and no orbital term. It has no vibrations either. Nuclear spins, moments and abundances are from EasySpin's table, after Stone (IAEA INDC(NDS)-0658 and 0650).", "lab_check": "For nuclei other than transition-metal guests' own, the method passed its check against 73 measured couplings of 45 centres: HSE06's median error in a coupling's size was 7%, with 65 within 30%. DD-PBE0's was 7%, r²SCAN's 10% and PBEsol's 19%. HSE06's median error in 16 measured quadrupole couplings' sizes was 8%, and 58 of 71 centres had the point group of their source's model. Signs weren't checked, and many of the measured values were read from abstracts or from others' tables. Another 8 measured centres have no finished calculation.", "known_error": "In tests in HSE06 on a few centres, the largest coupling of the atom with the most spin changed by up to 7% in a cell twice as large (5 centres, in SiC, AlN, Si₃N₄ and HfO₂), by up to 3% with a higher cutoff and finer grids (9 centres), and by under 1% when relaxed further (10). In the first two of those tests, weaker couplings changed by up to 11% and 6%. All of those were at the Γ point. For five more centres in smaller cells of InGaZnO₄, In₂O₃ and ZnO, three of them at a mean-value point, the higher cutoff and finer grids changed none by over 4%. In narrower gaps the spin reaches further, and the errors are larger: for Se⁺ in Si, in PBEsol, 512 sites on a mesh changed the nearest Si's coupling by about 20%, and a weaker one by over a factor of two. Each PAW file was tested on a few small radicals or free ions, against all-electron X2C in PySCF in the same functional, with the coupling's operator by our own code. Each isotope below has VASP's error in a for the worst test with s-like spin, and for the worst with pure p or d spin, whose a comes from polarisation alone, where there was such a test. Those errors are percentages of the all-electron HSE06 value, and a positive one lies on the side away from zero. With p or d spin, much of r²SCAN's and PBEsol's difference from HSE06 in a is this error in the core's treatment, so b and the atoms' spins compare the functionals more fairly. The field gradients weren't tested in that way. Quadrupole couplings of B, Zn, Ga, Ge and In may be somewhat off. Searching 61 defects again, with three times the random moves, found a lower state at 7 of their 183 stable charges (4%).", "definitions": "Couplings are for H = S·A·I, with the state's whole spin S, and include the sign of the isotope's magnetic moment. The isotropic part a is the contact term. The axial part b is half of the dipolar principal value of largest size, so an axial tensor has a + 2b along its axis and a − b across it. At g = 2, 28.0 MHz splits a line by 1 mT. Vzz is the electric field gradient's principal value of largest size, and η is |Vxx − Vyy|/|Vzz|. In the methods other than HSE06, b and Vzz are from the principal values whose axes lie nearest to HSE06's. An atom's spin is the net spin, in electrons, of all the space that is nearer to it than to any other atom, so a vacancy's is shared among its neighbours. The parts by angular momentum are those within its PAW sphere, which misses much of a diffuse orbital and can take in some of a neighbour's. Places are in Å from the defect's middle. They and the axes are in the Cartesian frame of the primitive cell below. A small v is a vacancy.", "notes": ["In the search this charge was never the lowest, at any Fermi level in the gap, so it would be seen only out of equilibrium, as after light or irradiation.", "A list of an atom's neighbours stops at twelve, so more can lie within its range of lengths.", "A small a of Zr is rough, and wasn't used in finding the point group. The couplings were calculated with VASP's fine grid doubled. "], "structure_in_HSE06": {"in_words": "One Zr lies 0.30 Å from a 7-fold site of La, with 5 O at 2.05 to 2.22 Å and 1 N at 2.34 Å. One N lies 0.46 Å from a 6-fold site of O, with 1 Zr at 2.34 Å, 5 La at 2.64 to 3.26 Å and 6 O at 2.65 to 3.34 Å. Those two atoms are 2.34 Å apart.", "atoms_as_element_x_y_z_spin": ["Zr 0.73 0.54 -0.74 -0.01", "N -0.73 -0.54 0.74 0.85", "O -0.99 1.50 -1.31 0.00", "O 0.90 -1.56 -1.08 0.07", "O 2.67 1.33 -1.16 0.00", "O 0.83 0.44 -2.90 0.00", "O 0.82 2.22 0.70 0.00", "La -0.97 1.48 2.42 0.04", "La 0.98 -1.87 2.46 0.00", "La -1.04 -3.01 -0.56 0.01", "La -3.04 0.41 -0.60 0.00", "O 0.95 0.36 3.21 0.00", "La -3.11 -1.93 2.47 0.00", "O -3.02 -1.88 -1.19 0.00", "O 3.06 -0.85 1.12 0.00", "O -2.98 0.35 3.05 0.01", "O -1.07 -2.97 3.07 0.00", "La -1.10 1.56 -3.74 0.00", "La 2.83 1.46 -3.65 0.00", "La -1.09 3.79 -0.58 0.00", "La 0.90 -1.81 -3.64 0.00", "La 2.86 3.68 -0.56 0.00"]}, "spin_on_all_atoms_by_element": {"HSE06": {"La": 0.05, "N": 0.85, "O": 0.11, "Zr": -0.01}, "DD-PBE0": {"La": 0.05, "N": 0.85, "O": 0.11, "Zr": -0.01}, "r²SCAN": {"La": 0.05, "N": 0.84, "O": 0.13, "Zr": -0.01}, "PBEsol": {"La": 0.06, "N": 0.78, "O": 0.18, "Zr": -0.01}}, "isotopes": {"¹⁴N": {"I": "1", "γ/2π_MHz/T": 3.078, "Q_barn": 0.02044, "natural_abundance_percent": 99.632, "tests_on_radicals": {"with s-like spin": {"all_electron_a_in_HSE06_MHz": 127, "VASP's_error_percent": {"HSE06": 2, "r²SCAN": 13, "PBEsol": 5}}, "with pure p spin": {"all_electron_a_in_HSE06_MHz": 26.2, "VASP's_error_percent": {"HSE06": 6, "r²SCAN": 67, "PBEsol": 22}}, "VASP's_error_in_b_in_HSE06_percent": 3}}, "⁹¹Zr": {"I": "5/2", "γ/2π_MHz/T": -3.975, "Q_barn": -0.176, "natural_abundance_percent": 11.22, "tests_on_radicals": {"with pure d spin": {"all_electron_a_in_HSE06_MHz": 241, "VASP's_error_percent": {"HSE06": 16, "r²SCAN": 58}}, "with s-like spin": {"all_electron_a_in_HSE06_MHz": -255, "VASP's_error_percent": {"HSE06": -12, "r²SCAN": -9, "PBEsol": -10}}, "VASP's_error_in_b_in_HSE06_percent": 0}}, "¹³⁹La": {"I": "7/2", "γ/2π_MHz/T": 6.061, "Q_barn": 0.2, "natural_abundance_percent": 99.91, "tests_on_radicals": {"with pure d spin": "none", "with s-like spin": {"all_electron_a_in_HSE06_MHz": 2920, "VASP's_error_percent": {"HSE06": -8, "r²SCAN": -11, "PBEsol": -17}}, "VASP's_error_in_b_in_HSE06_percent": -2}}, "¹⁷O": {"I": "5/2", "γ/2π_MHz/T": -5.774, "Q_barn": -0.0256, "natural_abundance_percent": 0.038, "tests_on_radicals": {"with s-like spin": {"all_electron_a_in_HSE06_MHz": -275, "VASP's_error_percent": {"HSE06": 3, "r²SCAN": 15, "PBEsol": 6}}, "with pure p spin": {"all_electron_a_in_HSE06_MHz": -58.8, "VASP's_error_percent": {"HSE06": 5, "r²SCAN": 69, "PBEsol": 19}}, "VASP's_error_in_b_in_HSE06_percent": 2}}}, "about_the_shells": "No symmetry was imposed on the runs. The approximate point group has those of the crystal's operations that keep the nearby atoms within 0.07 Å (0.2 Å in a flexible network, if its bonds match), and the main spins and their couplings within 15%, in HSE06 or on a mesh if one was run. Spins and tensors are averaged over it, since the supercell and its k-point often have less symmetry than the defect. Where they split like nuclei by more than that, the group found is too low. A shell is the nuclei of one element that lie about as far from the defect's middle and whose principal values match within about 5% of the largest, by symmetry or by chance. Its values are their mean, and its place, neighbours and axis are those of one of them. Only the defect's own atoms, those with the most spin and the most strongly coupled are given, and none that lies nearly as close to the defect's image in the next cell. The values are for one frozen structure, whose spin can be gathered on fewer atoms than ESR finds. A real centre that hops or tunnels between like distortions shows their average, and one on another of the host's sites may differ.", "approximate_point_group": "C1", "shells": [{"nucleus": "¹⁴N", "count": 1, "role": "the defect's own and the one with the most spin in HSE06", "place_Å": "-0.73 -0.54 0.74", "neighbours": "1 Zr at 2.34 Å, 5 La at 2.64 to 3.26 Å and 1 O at 2.65 Å", "spin_on_each_atom": {"HSE06": 0.855, "DD-PBE0": 0.851, "r²SCAN": 0.838, "PBEsol": 0.775}, "spin_in_its_sphere_in_HSE06": {"s": 0.017, "p": 0.521}, "isotropic_a_MHz": {"HSE06": 16.6, "DD-PBE0": 16.1, "r²SCAN": 40.4, "PBEsol": 15.8}, "core's_part_of_a_in_HSE06_MHz": -37.4, "axial_b_MHz": {"HSE06": 35.6, "DD-PBE0": 35.6, "r²SCAN": 35.8, "PBEsol": 31.9}, "principal_values_in_HSE06_MHz": [87.9, -19.4, -18.7], "axis_of_b_in_HSE06": "-0.37 0.70 0.61", "quadrupole_coupling_eQVzz/h_MHz": {"HSE06": 5.68, "DD-PBE0": 5.67, "r²SCAN": 5.53, "PBEsol": 5.1}, "η_in_HSE06": 0.17}, {"nucleus": "⁹¹Zr", "count": 1, "role": "the defect's own", "place_Å": "0.73 0.54 -0.74", "from_the_nearest_atom_with_the_most_spin_Å": 2.34, "neighbours": "5 O at 2.05 to 2.22 Å and 1 N at 2.34 Å", "spin_on_each_atom": {"HSE06": -0.014, "DD-PBE0": -0.013, "r²SCAN": -0.015, "PBEsol": -0.013}, "spin_in_its_sphere_in_HSE06": {"s": -0.003, "d": -0.01}, "isotropic_a_MHz": {"HSE06": 8.81, "DD-PBE0": 8.42, "r²SCAN": 9.62, "PBEsol": 7.84}, "axial_b_MHz": {"HSE06": -0.55, "DD-PBE0": -0.55, "r²SCAN": -0.43, "PBEsol": -0.7}, "principal_values_in_HSE06_MHz": [9.85, 8.86, 7.72], "quadrupole_coupling_eQVzz/h_MHz": {"HSE06": -48.4, "DD-PBE0": -48.2, "r²SCAN": -47.9, "PBEsol": -45.6}, "η_in_HSE06": 0.45}, {"nucleus": "¹³⁹La", "count": 1, "place_Å": "-0.97 1.48 2.42", "from_the_nearest_atom_with_the_most_spin_Å": 2.64, "neighbours": "6 O at 2.36 to 2.81 Å and 1 N at 2.64 Å", "spin_on_each_atom": {"HSE06": 0.039, "DD-PBE0": 0.039, "r²SCAN": 0.039, "PBEsol": 0.04}, "spin_in_its_sphere_in_HSE06": {"s": 0.004, "p": 0.016, "d": 0.008, "f": 0.005}, "isotropic_a_MHz": {"HSE06": 140, "DD-PBE0": 138, "r²SCAN": 158, "PBEsol": 106}, "axial_b_MHz": {"HSE06": 41.1, "DD-PBE0": 41.4, "r²SCAN": 42.8, "PBEsol": 43.8}, "principal_values_in_HSE06_MHz": [222, 99.3, 98.8], "axis_of_b_in_HSE06": "-0.01 0.79 0.62"}, {"nucleus": "¹³⁹La", "count": 1, "place_Å": "-1.04 -3.01 -0.56", "from_the_nearest_atom_with_the_most_spin_Å": 2.81, "neighbours": "6 O at 2.36 to 2.76 Å and 1 N at 2.81 Å", "spin_on_each_atom": {"HSE06": 0.013, "DD-PBE0": 0.013, "r²SCAN": 0.014, "PBEsol": 0.014}, "spin_in_its_sphere_in_HSE06": {"s": 0.001, "p": 0.005, "d": 0.001, "f": 0.003}, "isotropic_a_MHz": {"HSE06": 18.0, "DD-PBE0": 17.0, "r²SCAN": 24.7, "PBEsol": 3.49}, "axial_b_MHz": {"HSE06": 14.0, "DD-PBE0": 14.1, "r²SCAN": 14.7, "PBEsol": 13.5}, "principal_values_in_HSE06_MHz": [46.0, 4.33, 3.69], "axis_of_b_in_HSE06": "0.04 0.85 0.52"}, {"nucleus": "¹⁷O", "count": 1, "place_Å": "0.90 -1.56 -1.08", "from_the_nearest_atom_with_the_most_spin_Å": 2.65, "neighbours": "1 Zr at 2.13 Å and 3 La at 2.46 to 2.58 Å", "spin_on_each_atom": {"HSE06": 0.073, "DD-PBE0": 0.074, "r²SCAN": 0.079, "PBEsol": 0.106}, "spin_in_its_sphere_in_HSE06": {"s": 0.003, "p": 0.063}, "isotropic_a_MHz": {"HSE06": -20.7, "DD-PBE0": -20.2, "r²SCAN": -24.3, "PBEsol": -17.0}, "core's_part_of_a_in_HSE06_MHz": 10.3, "axial_b_MHz": {"HSE06": -12.2, "DD-PBE0": -12.5, "r²SCAN": -13.2, "PBEsol": -16.3}, "principal_values_in_HSE06_MHz": [-45.2, -8.51, -8.38], "axis_of_b_in_HSE06": "-0.60 0.30 0.74", "quadrupole_coupling_eQVzz/h_MHz": {"HSE06": -1.09, "DD-PBE0": -1.1, "r²SCAN": -1.11, "PBEsol": -1.51}, "η_in_HSE06": 0.32}, {"nucleus": "¹³⁹La", "count": 1, "place_Å": "0.98 -1.87 2.46", "from_the_nearest_atom_with_the_most_spin_Å": 2.76, "neighbours": "6 O at 2.35 to 2.72 Å and 1 N at 2.76 Å", "spin_on_each_atom": {"HSE06": -0.002, "DD-PBE0": -0.002, "r²SCAN": -0.003, "PBEsol": -0.002}, "spin_in_its_sphere_in_HSE06": {"d": -0.002}, "isotropic_a_MHz": {"HSE06": -11.8, "DD-PBE0": -11.5, "r²SCAN": -12.6, "PBEsol": -10.4}, "axial_b_MHz": {"HSE06": 1.74, "DD-PBE0": 1.75, "r²SCAN": 2.0, "PBEsol": 2.04}, "principal_values_in_HSE06_MHz": [-14.7, -12.4, -8.34], "axis_of_b_in_HSE06": "0.06 0.14 0.99"}, {"nucleus": "¹³⁹La", "count": 1, "place_Å": "0.90 -1.81 -3.64", "from_the_nearest_atom_with_the_most_spin_Å": 4.85, "neighbours": "7 O at 2.35 to 2.79 Å", "spin_on_each_atom": {"HSE06": 0.002, "DD-PBE0": 0.002, "r²SCAN": 0.002, "PBEsol": 0.003}, "spin_in_its_sphere_in_HSE06": {"p": 0.001}, "isotropic_a_MHz": {"HSE06": 9.49, "DD-PBE0": 9.82, "r²SCAN": 11.9, "PBEsol": 12.0}, "axial_b_MHz": {"HSE06": 1.43, "DD-PBE0": 1.48, "r²SCAN": 1.67, "PBEsol": 2.59}, "principal_values_in_HSE06_MHz": [12.3, 8.16, 7.97], "axis_of_b_in_HSE06": "-0.02 0.05 1.00"}, {"nucleus": "¹⁷O", "count": 1, "place_Å": "-1.00 3.76 3.03", "from_the_nearest_atom_with_the_most_spin_Å": 4.87, "neighbours": "4 La at 2.36 to 2.50 Å", "spin_on_each_atom": {"HSE06": 0.012, "DD-PBE0": 0.012, "r²SCAN": 0.015, "PBEsol": 0.021}, "spin_in_its_sphere_in_HSE06": {"s": 0.001, "p": 0.01}, "isotropic_a_MHz": {"HSE06": -4.81, "DD-PBE0": -4.75, "r²SCAN": -5.65, "PBEsol": -4.36}, "core's_part_of_a_in_HSE06_MHz": 1.7, "axial_b_MHz": {"HSE06": -2.09, "DD-PBE0": -2.13, "r²SCAN": -2.54, "PBEsol": -3.27}, "principal_values_in_HSE06_MHz": [-8.99, -2.74, -2.69], "axis_of_b_in_HSE06": "-0.05 1.00 0.06", "quadrupole_coupling_eQVzz/h_MHz": {"HSE06": -0.73, "DD-PBE0": -0.73, "r²SCAN": -0.67, "PBEsol": -0.69}, "η_in_HSE06": 0.5}], "agreement_between_methods": {"about": "Each is against HSE06. The overlap is 1 − Σ|s − s′|/Σ(|s| + |s′|) over all atoms, and is 1 where their spins are the same. The counts and the mean are over the shells above that have a principal value of 5 MHz or more in HSE06, and the mean is of the changes' sizes, in the principal value whose axis lies nearest to that of HSE06's largest. DD-PBE0 has nearly HSE06's share of exact exchange in this host, so their agreement is little test.", "DD-PBE0": {"overlap_of_the_atoms'_spins": 1.0, "shells_with_the_same_sign_of_a": "8 of 8", "same_strongest_shell": true, "mean_change_in_the_largest_principal_value_percent": 2}, "r²SCAN": {"overlap_of_the_atoms'_spins": 0.98, "shells_with_the_same_sign_of_a": "8 of 8", "same_strongest_shell": true, "mean_change_in_the_largest_principal_value_percent": 16}, "PBEsol": {"overlap_of_the_atoms'_spins": 0.92, "shells_with_the_same_sign_of_a": "8 of 8", "same_strongest_shell": true, "mean_change_in_the_largest_principal_value_percent": 18}}, "host_crystal": {"space_group": "P-3m1", "primitive_cell_Å": ["3.9352 0.0000 0.0000", "-1.9676 3.4080 0.0000", "0.0000 0.0000 6.1270"], "supercell_matrix": [[2, 4, 0], [2, -2, 0], [-1, -2, -2]], "nearest_image_Å": 13.6}, "run_times": ["a rough start in PBEsol or PBEsol+U, an HSE06 relaxation, and the couplings in HSE06 and then in the three other methods, in VASP (120 atoms): 12,394 s on 16 vCPUs (AMD EPYC)."]}